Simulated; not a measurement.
{"formula": "CuAu", "space_group": "P4/mmm", "property": "core-level shift in X-ray photoemission", "of": {"line": "Cu 2p", "reference": "copper, in space group 225"}, "method": {"name": "r²SCAN without spin–orbit coupling, with a core electron lifted to the Fermi level on one atom in a supercell of 32 atoms, and the valence electrons relaxed (ΔSCF). Our own script subtracts the reference crystal's result", "program": "VASP 6.6.1", "known_error": "In our tests on 43 lines of metals it missed the measured shifts by 0.3 eV on average, and Pd's and Pt's in intermetallics were about 0.6 too high."}, "notes": ["A positive shift is a higher binding energy than the reference's. The initial-state part is from the level's depth in the ground state, and the screening part is positive where the hole is screened less well than in the reference. Satellites, vibrations and surfaces are left out.", "The level's depth is from the crystal's own cell, and the screening part from two runs of the supercell with the same settings, with the hole and without. There the hole's atom is a species of its own, and the others may have softer PAW files.", "The reference was calculated at its measured structure."], "values": {"binding_energy_from_the_fermi_level_eV": 932.43, "binding_energy_shift_eV": -0.27, "initial_state_part_eV": -0.53, "screening_part_eV": 0.26, "counted_from": "the Fermi level", "reference_counted_from": "the Fermi level"}, "structure": {"cell": {"a": 2.864, "c": 3.543}, "sites": [["Cu", "1a", 0, 0, 0], ["Au", "1d", 0.5, 0.5, 0.5]], "relaxed_in": "r²SCAN", "starting_structure": "a measured one from the Crystallography Open Database"}, "ground_state": {"method": "r²SCAN", "program": "our DFT code", "energy_above_hull_meV_per_atom": 0, "magnetic_order": "none"}, "run_times": {"this_property": ["VASP, r²SCAN ground state with its core levels, 2 runs: 18 s (1 atom, 26×26×26 k-mesh) and 43 s (2 atoms, 6,656 k-points) on 16 vCPUs (AMD EPYC).", "VASP, r²SCAN ΔSCF core-level binding energy from a ground state and a core-hole run, 2 runs: 3.9 min (27 atoms, 4×4×4 k-mesh) and 6.5 min (32 atoms, 75 k-points) on 16 vCPUs (AMD EPYC).", "Together these used 3.1 vCPU-hours.", "Its runs, timed or not, include those on its reference."]}}